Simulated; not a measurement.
{"film": "Mo", "face": "Mo(111)", "precursor": "Mo(CH2CHCH2)Cp(CO)2", "co_reactants": ["O3", "H2"], "abbreviations": {"CpH": "cyclopentadiene, C5H6", "Cp": "cyclopentadienyl, C5H5"}, "about": "A calculated cycle of thermal atomic layer deposition (ALD), in growth on one face of the film itself, so it says nothing of nucleation on another material. Its values are calculated, and use a measurement only where they say so. The precursor and the process may never have been tried, and volatility wasn't calculated. * marks an adsorbed species, (g) a gas and (s) a solid. Formulas show which atoms are joined, and no multiple bonds.", "caveat": "In rev-vdW-DF2's tests of this slab with Cl, CO and an adatom, a finer k-mesh than the energies' moved an energy of adsorption by up to 0.03 eV (1.5%), a wider cell (where the site was the same) by 0.010 eV (0.6%), and more held layers by 0.06 eV (3.7%), where the percentages are of those energies' mean size.", "series": ["Thermal ALD on Mo(111) with O3 and then H2, in which the metal's precursor changes", "Thermal ALD on Mo(111) from Mo(CH2CHCH2)Cp(CO)2, in which the co-reactant changes", "Thermal ALD from Mo(CH2CHCH2)Cp(CO)2 and O3 and then H2, in which the film or its face changes"], "conditions": "Mo(CH2CHCH2)Cp(CO)2 at 10 Pa for 2 s, then O3 at 100 Pa for 10 s, then H2 at 100 Pa for 10 s, each followed by 5 s in vacuum.", "method": {"slab": "The slab was cut from the crystal at rev-vdW-DF2's lattice (a = 3.149 Å), and is 9.7 Å thick, with its lowest 50% of atoms held. In rev-vdW-DF2 its surface energy is 8% above that of the lowest face that was tried, (110).", "dft": "Plane-wave PAW DFT in our DFT code. Each adsorbed fragment and each step was calculated alone on a slab about 11 to 14 Å wide. Learned potentials proposed poses and paths, and rev-vdW-DF2 gave the structures and the adsorbates' harmonic vibrations. r²SCAN+rVV10, optB88-vdW and RPBE are single points on those. optB88-vdW is close kin to rev-vdW-DF2, so their agreement shows little. RPBE has no dispersion, and can leave a molecule unbound on those structures, which acts as a false barrier to its landing, so its kinetics means little for bulky precursors.", "network": "The steps were listed by rule: the loss of each ligand, the scissions of small fragments, chosen transfers of H and of ligands, and the ways to volatile products. A step outside that list may be faster. A metal complex or silane that any of our cycles doses is taken only in the pose in which it lands, even where a step makes it on the face. Some have a form that is lower by 0.2 to about 2 eV, so such a step can be far too slow. A larger ligand breaks down only by the one or two routes that a rough search with the learned potential PET-MAD found easiest, and takes H in one order. That choice matters: for one Ru precursor, adding other cycles' carbon fragments cut the growth 7 to 600 times, and the precursor's own deposition thousands of times.", "rates": "Harmonic transition-state theory, on the adsorbates' own modes less a saddle's lowest, with those under 50 cm⁻¹ raised to that, and ideal gases with their full entropy. There's no tunnelling, and equivalent paths count once. Diffusion and a molecule's landing in its adsorbed state are assumed to have no barrier. An atom joins or leaves a solid, with no barrier, as a bare adatom. On a flat face a lone one usually lies well above the solid, so the last ligand may leave more easily at a real step or island. A metal atom can also do so with one of the face's O, as at a kink, and in a further run with one halogen. Either can give etching, which may or may not be real. Where DFT's layers of a compound film's own elements, or of Al or Zn, gather into islands, atoms also pass straight between those and the solids, which can speed etching as well as growth, though a step's values are a lone adatom's. Other atoms first have to leave theirs.", "simulation": "Our own mean-field rate equations, with 15 sites a nm² and nothing fitted to measurements, ran from the clean face for up to 100 cycles. Residues can go on building up for thousands, so even a growth that isn't marked as still changing may later fall, or stop. By-products never return, one with a metal, Si or B but no C or H leaves no faster than its vapour pressure in that functional allows (where it isn't also a reactant, and the calculated solids and 100 Pa of O2 can make it up; RPBE's is often many powers of ten above the others', and can give false etching), and the face keeps its structure. In a cycle, residues stay on top and block the face, and a solid that their chemical potentials favour is only noted. The precursor was also run by itself, on the steps that all its cycles on this face share, and once more with its metal's carbides, nitrides, oxides and phosphides free to grow and one atomic layer of the film within reach. Any carbon of its own can also become graphite, with no barrier, in a third such run, and in no other. In those three its own O, and its N except on a nitride, are crowded as its other fragments are. No other solid has a surface of its own, so the model can miss the growth of an oxide that ends a real window. The cycles ended sooner only where they repeated exactly, or were very slow to integrate. Any others are marked as still changing if their deposit varied by over 5% plus 0.005 atoms a nm² in the last 30, unless they swing. A swing's mean can depend on the time steps. Bare foreign adatoms that are under 1e-20 a site name no solid, unless the face also holds islands of them, or bare carbon chains.", "crowding": "A fragment's binding weakens as in DFT's layers of it, or of one with the same two or more atoms other than H, and steeply beyond the densest, which a small cell can make too sharp for a large ligand. Any other, and NH3, is raised by the layer's spreading pressure times its van der Waals footprint, and if it's volatile by at most its binding. Any attraction in DFT's layers is left out, unless single atoms gather into islands. A gas with a calculated vapour pressure counts as volatile above 1e-4 Pa, a sharp switch that can itself start or stop the growth. Only this cycle's own layers lend their curves, so another cycle on this face may crowd the same fragment differently. A molecule that may lie on top of the layer takes almost no room, so one that evaporates slowly can pile up past a layer. A metal complex's saddle is raised as its reactants are, and any other by the mean of its two sides. There are no hydrogen bonds between unlike species, so NH3 and H2O are hindered too much. In 5678 of our rev-vdW-DF2 calculations of a fragment or a saddle in a layer of another, made after this rule was chosen, the mean rise was 0.52 eV, and 0.80 eV by this rule, whose mean error was 0.50 eV (77% of the rises' mean size). 40% of those layers were of O, CO, Cl or F, and 75% on pure metals. A full layer can jam, since a step's products need their whole size in it, which can give a false lack of growth. Growth can be very sensitive to those sizes: making one residue 7% smaller cut one cycle's a hundredfold, and giving fragments that differ only in H their own sizes, in place of one, moved some onsets by over 200 K, in several functionals alike. The model also assumes that H crowds only H, that bare metal atoms crowd only each other, that a co-reactant's own O, N, halogen, Si, B, Al or Zn species crowd only each other (but for O beside a halide or oxide precursor), and that all the rest crowd each other. In DFT's layers those groups do crowd each other. The assumption stands in for a real layer's defects and for reactions on top of it, so the groups' amounts can add up to more than a real face holds. One further run has a single group. Where a layer was calculated in two cells, and its lone fragment binds more strongly in the wider one than in the narrower, that gain is left out, as is any smaller repulsion. Here an adsorbed metal atom with two or more O and nothing else is crowded as those O are, since by its footprint it would take the place of a layer of O. DFT's few cells of such oxides among O crowd them less than that, so their escape may be underestimated."}, "checks_against_measurements": ["This model missed our pass mark against published processes (70% of each outcome right, and temperatures within 50 K, better than guessing their median and 75% in order). So did an earlier version, whose cases guided its changes. It ran at its own doses, on flat faces, and is fitted to no case, but wasn't built blind to any. Growth counted, self-limited or not, at any temperature that the paper tried, unless one foreign solid stayed favoured. The figures are rev-vdW-DF2's. Its new cases are too few for a pass. Of 6 processes that grew the metal, it grew it in 3, but all of those are just old cases with one more dose. In 6 that grew an oxide or a nitride, it grew no metal, but nothing else either. For 7 precursors, its temperatures of decomposition were a mean 219 K from the published ones (42% of the absolute temperature; +162 K with its sign), or 120 K (23%; +40 K) if their carbon can become graphite, against 85 K for guessing their median. Many of the published ones are only upper bounds, and one is disputed. On the old cases, which are no test of the changes, it grew the metal in 19 of the 24 that did (RPBE in 4, and rev-vdW-DF2 in 2 if every adsorbate crowds every other), and wrongly in 3 of the 11 that didn't. It was off by 78 K (16%; +58 K) in 18 lowest reported temperatures of growth, against 47 K for guessing, and by 267 K (50%; +255 K) in 8 of decomposition, or 126 K (24%; +37 K) with graphite, against 86 K. Temperatures outside 50 to 650 °C count as those ends, and without graphite 9 of the 15 precursors didn't decompose below 650 °C. Most of the processes that grew the metal burn the ligands of Ru, Rh or Ir, and none confirms the model's growth from a chloride, or of a silicide or an aluminide.", "The model also missed our pass mark on published processes for Co, Cu, Ni, Pt, W and four nitrides, with no silicide or aluminide among them. They were listed beforehand, but the model was then changed after runs on closely related cycles, and a few weren't calculated. In rev-vdW-DF2 it grew the metal in 13 of 15 that did (7 if every adsorbate crowds every other, and 4 in RPBE), though two of those were only a Cu precursor's own decomposition. The count stayed at 13 until more of nitrogen's steps were added, which made it 14, but that came after these results had been seen, so the gain is no test. It grew the metal in just 2 of 12 more that had been set aside as poorer tests. It grew a conducting nitride in 2 of 10 that did, and only from 450 °C. Of 28 that gave an oxide, another nitride or nothing, it wrongly grew the conductor in 11 (4 with that crowding), and nothing in 14. With O₂ or O₃ as the only co-reactant, all 12 processes of Co, Cu, Ni and W really gave oxides, but it gave the metal in 7. It was off by a mean 122 K (23% of the absolute temperature; +89 K with its sign) in 11 lowest reported temperatures of growth, most of all on the nitrides, against 79 K for guessing their median. In 11 temperatures of decomposition, many only bounds and none on Cu or Ni, it was off by 264 K (51%; +264 K), or 135 K (26%; +84 K) with graphite, against 66 K. Those figures count as 650 °C the 2 that didn't grow below that, and the 7 that didn't decompose (1 with graphite).", "Against the tabulated enthalpies of 26 whole reactions of 12 precursors (halides, carbonyls and RuO₄), for each molecule of precursor, the mean absolute error was 1.57 eV (47% of the mean size) in rev-vdW-DF2, 1.59 (47%) in r²SCAN+rVV10, 1.94 (57%) in optB88-vdW and 1.76 (52%) in RPBE. Every one was too far uphill in every method, so the methods' spread doesn't show this error. VASP repeated three of them in all but RPBE, and was a further 0.05 to 0.36 eV uphill (2% to 13% of the error). In rev-vdW-DF2, 93 differences between them of over 0.3 eV (5.1 on average) were 15% off, and 95% had the right sign. So rev-vdW-DF2 missed our pass mark (0.5 eV and 15%). For 3 that burn two precursors' ligands, the mean absolute error was 5.53 eV (8.9% of the mean size) in rev-vdW-DF2, 4.46 (7.1%) in r²SCAN+rVV10, 5.67 (9.1%) in optB88-vdW and 4.88 (7.8%) in RPBE. So rev-vdW-DF2 missed our pass mark (the same).", "Against 15 barriers of small molecules on Ru, Rh, Ir and NiAl, derived from measurements (three are those of functionals that match molecular beams, one of them RPBE), the mean absolute error was 0.41 eV (46% of the mean size) in rev-vdW-DF2, 0.50 (55%) in r²SCAN+rVV10, 0.35 (39%) in optB88-vdW and 0.16 (18%) in RPBE. On average rev-vdW-DF2 put the 7 from the gas 0.56 eV (77%) too low, the 5 splittings on the surface 0.29 eV (31%) too low and the 3 recombinations 0.28 eV (22%) too high. In rev-vdW-DF2, 29 differences between them of over 0.2 eV (0.87 on average) were 58% off, and 86% had the right sign. So rev-vdW-DF2 missed our pass mark (0.2 eV and 25%, with differences under 50% off and 85% right in sign). RPBE met it. Trends between faces are barely tested. No measured case had a halogen, a precursor or a large ligand, or was on Mo or a silicide.", "Against 9 binding energies of H, O and small molecules on Ru, Rh and Ir, derived from measurements, the mean absolute error was 0.33 eV (29% of the mean size) in rev-vdW-DF2, 0.49 (43%) in r²SCAN+rVV10, 0.33 (29%) in optB88-vdW and 0.29 (25%) in RPBE. In rev-vdW-DF2, all of them were too strong. RPBE's error is mostly that of NH₃ and two alkanes, which it binds too weakly or not at all. In rev-vdW-DF2, 7 differences between them of over 0.2 eV (0.61 on average) were 25% off, and 100% had the right sign. So rev-vdW-DF2 missed our pass mark (0.2 eV and 25%, with differences under 50% off and 85% right in sign). Trends between faces are barely tested. No measured case had a halogen, a precursor or a large ligand, or was on Mo or a compound."], "this_network": {"fragments": 94, "steps": {"with a saddle": 175, "with an estimated top": 7, "dropped, since a fragment of theirs falls apart by itself": 2}, "layers": 13}, "how_steps_are_given": "Each functional's list is the reaction energy and the barrier (electronic, in eV), and log10 of the rate constant per second at 200, 300 and 400 °C. All are for the bare face, and count from reactants that lie apart, so crowding changes them. A rate is the constant times each reactant's coverage, and a landing's is for one site at its dose's pressure. The bonds and the prefactor are rev-vdW-DF2's, and the prefactor goes with the electronic barrier at 300 °C. The lists of fastest steps rank only scissions, chosen transfers and desorption, and not additions or most other reverse steps, which may be faster.", "cycle": {"simulation": "rev-vdW-DF2's at 350 °C", "outcome": "self-limited growth", "its last cycle's balance for each Mo atom, to two figures, without traces but with side reactions, which an endless supply of gas can make huge": "Mo(CH2CHCH2)Cp(CO)2(g) + 8.1e+06 O3(g) + 2.8 H2(g) → Mo(s) + 0.42 CH3CHCH2(g) + 0.049 CH2CCH2(g) + 6.2 CO2(g) + 2.3 CO(g) + 1.2e+07 O2(g) + 6.5 H2O(g)", "doubt": "For its gases to leave at 350 °C, the model's crowding has to weaken their binding: O2's by at least 5.3 eV. On a real face they may stay, or react in another way.", "route": "One closed route along that cycle's net flows, for one unit of Mo. Others run beside it, so its net reaction needn't be the balance. On balance this route takes up no H2.", "net": {"reaction": "Mo(CH2CHCH2)Cp(CO)2(g) + 23/3 O3(g) → Mo(s) + 10 CO2(g) + 5 H2O(g)", "electronic energy, and free energy at 200, 300 and 400 °C with each gas at 1 bar, in eV": {"rev-vdW-DF2": [-58.51, -62.18, -63.03, -63.85], "r²SCAN+rVV10": [-61.83, -65.5, -66.35, -67.18], "optB88-vdW": [-58.81, -62.48, -63.33, -64.16], "RPBE": [-59.17, -62.85, -63.69, -64.52]}, "agreement": "The functionals agree on the sign at 300 °C, where they differ by up to 3.32 eV, or 5% of its mean size.", "by_other_methods": {"about": "Enthalpy at 298 K, partly from measurement. The gases and the solid's free atoms are in each method, in Gaussians, with rev-vdW-DF2's vibrations. The atoms condense by their elements' measured enthalpies of sublimation (CRC Handbook, 2000), and a compound forms from its elements in rev-vdW-DF2. It has no spin–orbit coupling, whose lowering of a heavy atom would put deposition further downhill. No rate or simulation uses it. Against the tabulated enthalpies of 12 reductions of gaseous halides and oxides by H₂, the mean absolute error was 0.46 eV (20% of the mean size) in ωB97M-V, 0.55 (23%) in ωB97M(2) and 0.35 (15%) in CCSD(T). So ωB97M-V missed our pass mark (0.5 eV and 15%). On the 26 reactions by which the slabs' methods were checked, the mean absolute error was 0.72 eV (21% of the mean size) in ωB97M-V, 0.85 (25%) in ωB97M(2) and 0.32 (9.4%) in CCSD(T). On the 3 that burn ligands, the mean absolute error was 1.68 eV (2.7% of the mean size) in ωB97M-V, 1.68 (2.7%) in ωB97M(2) and 0.32 (2.1%) in CCSD(T) (on the 1 that gave a value). No scored case had Rh or Ir.", "enthalpy_at_25_°C_eV": {"CCSD(T)": -63.57, "ωB97M-V": -65.68, "ωB97M(2)": -64.88}}}, "doses": [{"dose": "Mo(CH2CHCH2)Cp(CO)2", "sum": "Mo(CH2CHCH2)Cp(CO)2(g) → Mo(s) + 5 H2(g) + 5 C2* + 2 O*", "steps": [{"step": "Mo(CH2CHCH2)Cp(CO)2(g) → Mo(CH2CHCH2)Cp(CO)2*", "rev-vdW-DF2": [-4.98, 0.0, 3.7, 3.7, 3.6], "r²SCAN+rVV10": [-5.6, 0.0, 3.7, 3.7, 3.6], "optB88-vdW": [-4.72, 0.0, 3.7, 3.7, 3.6], "RPBE": [-2.25, 0.0, 3.7, 3.7, 3.6]}, {"step": "Mo(CH2CHCH2)Cp(CO)2* → Mo(CH2CHCH2)Cp(CO)* + CO*", "rev-vdW-DF2": [-0.41, 0.57, 7.1, 8.0, 8.7], "r²SCAN+rVV10": [-0.44, 0.56, 7.3, 8.2, 8.8], "optB88-vdW": [-0.29, 0.65, 6.3, 7.4, 8.1], "RPBE": [-0.18, 0.86, 4.0, 5.5, 6.5], "bonds_at_the_saddle": "Mo–C 3.14 Å", "log10_prefactor": 13.1}, {"step": "Mo(CH2CHCH2)Cp(CO)* → Mo(CH2CHCH2)(Cp)* + CO*", "rev-vdW-DF2": [-0.31, 0.02, 12.7, 12.7, 12.8], "r²SCAN+rVV10": [-0.31, 0.01, 12.8, 12.8, 12.8], "optB88-vdW": [-0.29, 0.01, 12.8, 12.8, 12.8], "RPBE": [-0.53, 0.0, 12.9, 12.9, 12.9], "bonds_at_the_saddle": "Mo–C 2.41 Å", "log10_prefactor": 12.9}, {"step": "Mo(CH2CHCH2)(Cp)* → Mo(Cp)* + CH2CHCH2*", "rev-vdW-DF2": [-0.43, 0.4, 9.5, 10.1, 10.6], "r²SCAN+rVV10": [-0.45, 0.39, 9.6, 10.2, 10.7], "optB88-vdW": [-0.54, 0.43, 9.2, 9.9, 10.4], "RPBE": [-0.85, 0.59, 7.5, 8.5, 9.2], "bonds_at_the_saddle": "Mo–C 2.95 Å", "log10_prefactor": 13.7}, {"step": "Mo(Cp)* → Mo(cyclo[CCHCHCHCH])* + H*", "rev-vdW-DF2": [0.25, 1.21, 1.3, 3.3, 4.7], "r²SCAN+rVV10": [0.19, 1.29, 0.4, 2.6, 4.1], "optB88-vdW": [0.32, 1.26, 0.8, 2.8, 4.3], "RPBE": [0.67, 1.32, 0.1, 2.3, 3.9], "bonds_at_the_saddle": "C–H 1.67 Å", "log10_prefactor": 14.0}, {"step": "Mo(cyclo[CCHCHCHCH])* → Mo* + cyclo[CCHCHCHCH]*", "rev-vdW-DF2": [0.21, 0.76, 4.9, 6.3, 7.2], "r²SCAN+rVV10": [0.27, 0.83, 4.1, 5.6, 6.7], "optB88-vdW": [0.18, 0.75, 5.0, 6.3, 7.3], "RPBE": [0.13, 0.78, 4.6, 6.0, 7.0], "bonds_at_the_saddle": "Mo–C 2.76 Å", "log10_prefactor": 12.9}, {"step": "cyclo[CCHCHCHCH]* → cyclo[CCCHCHCH]* + H*", "rev-vdW-DF2": [-0.74, 0.36, 10.8, 11.1, 11.4], "r²SCAN+rVV10": [-0.84, 0.35, 10.9, 11.2, 11.5], "optB88-vdW": [-0.61, 0.53, 8.9, 9.6, 10.1], "RPBE": [-0.52, 0.62, 8.0, 8.9, 9.5], "bonds_at_the_saddle": "C–H 1.45 Å", "log10_prefactor": 14.3}, {"step": "cyclo[CCCHCHCH]* → CHCHCHCC*", "rev-vdW-DF2": [-0.28, 0.9, 4.4, 6.0, 7.1], "r²SCAN+rVV10": [-0.32, 0.9, 4.4, 6.0, 7.1], "optB88-vdW": [-0.26, 0.94, 3.9, 5.6, 6.8], "RPBE": [-0.19, 0.99, 3.4, 5.2, 6.4], "bonds_at_the_saddle": "C–C 1.89 Å", "log10_prefactor": 13.9}, {"step": "CHCHCHCC* → CCHCHCC* + H*", "rev-vdW-DF2": [-0.03, 0.69, 7.7, 8.7, 9.4], "r²SCAN+rVV10": [-0.03, 0.73, 7.2, 8.3, 9.1], "optB88-vdW": [0.03, 0.77, 6.8, 8.0, 8.8], "RPBE": [0.04, 0.73, 7.3, 8.3, 9.1], "bonds_at_the_saddle": "C–H 1.63 Å", "log10_prefactor": 14.8}, {"step": "CCHCHCC* → CHCHCC* + C*", "rev-vdW-DF2": [0.14, 1.24, 0.5, 2.7, 4.3], "r²SCAN+rVV10": [0.02, 1.22, 0.7, 2.9, 4.4], "optB88-vdW": [0.16, 1.3, -0.1, 2.3, 3.9], "RPBE": [0.11, 1.26, 0.3, 2.6, 4.2], "bonds_at_the_saddle": "C–C 1.80 Å", "log10_prefactor": 13.7}, {"step": "CH2CHCH2* → CH2CCH2* + H*", "rev-vdW-DF2": [-0.09, 0.75, 6.2, 7.4, 8.2], "r²SCAN+rVV10": [-0.12, 0.8, 5.6, 6.9, 7.8], "optB88-vdW": [-0.06, 0.81, 5.6, 6.8, 7.7], "RPBE": [-0.01, 0.82, 5.5, 6.7, 7.6], "bonds_at_the_saddle": "C–H 1.71 Å", "log10_prefactor": 14.0}, {"step": "CHCHCC* → C2H2* + C2*", "rev-vdW-DF2": [-0.66, 0.55, 7.6, 8.5, 9.2], "r²SCAN+rVV10": [-0.75, 0.56, 7.5, 8.5, 9.2], "optB88-vdW": [-0.54, 0.57, 7.4, 8.4, 9.1], "RPBE": [-0.45, 0.58, 7.3, 8.3, 9.0], "bonds_at_the_saddle": "C–C 1.86 Å", "log10_prefactor": 13.4}, {"step": "CH2CCH2* → CH2CCH* + H*", "rev-vdW-DF2": [-0.79, 0.25, 11.6, 11.8, 11.9], "r²SCAN+rVV10": [-0.9, 0.22, 11.8, 12.0, 12.1], "optB88-vdW": [-0.63, 0.44, 9.5, 10.0, 10.4], "RPBE": [-0.56, 0.51, 8.8, 9.5, 10.0], "bonds_at_the_saddle": "C–H 1.46 Å", "log10_prefactor": 13.9}, {"step": "CH2CCH* → CH2CC* + H*", "rev-vdW-DF2": [-0.34, 0.53, 8.7, 9.5, 10.1], "r²SCAN+rVV10": [-0.4, 0.53, 8.6, 9.4, 10.1], "optB88-vdW": [-0.36, 0.55, 8.4, 9.3, 9.9], "RPBE": [-0.38, 0.53, 8.6, 9.5, 10.1], "bonds_at_the_saddle": "C–H 1.53 Å", "log10_prefactor": 14.1}, {"step": "CH2CC* → CHCC* + H*", "rev-vdW-DF2": [-0.01, 0.7, 6.9, 8.0, 8.8], "r²SCAN+rVV10": [-0.11, 0.71, 6.9, 8.0, 8.8], "optB88-vdW": [0.02, 0.78, 6.1, 7.4, 8.2], "RPBE": [0.06, 0.79, 5.9, 7.2, 8.1], "bonds_at_the_saddle": "C–H 1.50 Å", "log10_prefactor": 14.2}, {"step": "CHCC* → CCC* + H*", "rev-vdW-DF2": [0.58, 1.24, 0.6, 2.7, 4.2], "r²SCAN+rVV10": [0.55, 1.25, 0.6, 2.7, 4.2], "optB88-vdW": [0.56, 1.3, -0.1, 2.2, 3.7], "RPBE": [0.61, 1.38, -0.8, 1.5, 3.2], "bonds_at_the_saddle": "C–H 1.56 Å", "log10_prefactor": 13.6}, {"step": "CCC* → C2* + C*", "rev-vdW-DF2": [-1.1, 0.71, 5.5, 6.8, 7.7], "r²SCAN+rVV10": [-1.14, 0.76, 5.0, 6.4, 7.4], "optB88-vdW": [-1.02, 0.68, 5.9, 7.1, 8.0], "RPBE": [-1.04, 0.64, 6.3, 7.4, 8.2], "bonds_at_the_saddle": "C–C 1.97 Å", "log10_prefactor": 13.1}, {"step": "C2H2* → CHC* + H*", "rev-vdW-DF2": [-0.32, 0.51, 8.8, 9.6, 10.2], "r²SCAN+rVV10": [-0.39, 0.51, 8.8, 9.6, 10.1], "optB88-vdW": [-0.33, 0.54, 8.4, 9.3, 9.9], "RPBE": [-0.34, 0.52, 8.7, 9.5, 10.1], "bonds_at_the_saddle": "C–H 1.56 Å", "log10_prefactor": 14.1}, {"step": "CHC* → C2* + H*", "rev-vdW-DF2": [-0.3, 0.45, 9.4, 10.1, 10.6], "r²SCAN+rVV10": [-0.37, 0.44, 9.4, 10.1, 10.6], "optB88-vdW": [-0.32, 0.48, 9.1, 9.8, 10.3], "RPBE": [-0.32, 0.45, 9.3, 10.0, 10.5], "bonds_at_the_saddle": "C–H 1.50 Å", "log10_prefactor": 14.0}, {"step": "CO* + C* → CCO*", "times": "2", "rev-vdW-DF2": [-0.58, 0.14, 10.9, 11.2, 11.4], "r²SCAN+rVV10": [-0.63, 0.12, 11.2, 11.4, 11.6], "optB88-vdW": [-0.54, 0.15, 10.9, 11.2, 11.4], "RPBE": [-0.52, 0.14, 11.0, 11.3, 11.5], "bonds_at_the_saddle": "C–C 2.15 Å", "log10_prefactor": 12.5}, {"step": "CCO* → C2* + O*", "times": "2", "rev-vdW-DF2": [-1.1, 0.66, 6.5, 7.6, 8.5], "r²SCAN+rVV10": [-1.18, 0.64, 6.6, 7.8, 8.6], "optB88-vdW": [-1.12, 0.63, 6.7, 7.9, 8.7], "RPBE": [-0.87, 0.75, 5.5, 6.8, 7.8], "bonds_at_the_saddle": "C–O 1.70 Å", "log10_prefactor": 13.4}, {"step": "2 H* → H2*", "times": "5", "rev-vdW-DF2": [0.9, 1.0, 2.9, 4.7, 6.0], "r²SCAN+rVV10": [1.05, 1.12, 1.6, 3.7, 5.1], "optB88-vdW": [0.91, 1.03, 2.6, 4.5, 5.8], "RPBE": [0.9, 1.0, 2.9, 4.7, 6.0], "bonds_at_the_saddle": "H–H 1.21 Å", "log10_prefactor": 13.5}, {"step": "H2* → H2(g)", "times": "5", "rev-vdW-DF2": [0.22, 0.22, 12.4, 12.7, 12.9], "r²SCAN+rVV10": [0.3, 0.3, 11.6, 12.0, 12.3], "optB88-vdW": [0.19, 0.19, 12.8, 13.0, 13.1], "RPBE": [0.03, 0.03, 13.0, 13.1, 13.1], "log10_prefactor": 14.7}, {"step": "Mo* → Mo(s)", "reaction_energy_eV": {"rev-vdW-DF2": -0.21, "r²SCAN+rVV10": -0.24, "optB88-vdW": -0.19, "RPBE": -0.17}}]}, {"dose": "O3", "sum": "23/3 O3(g) + 5 C2* → 10 CO2(g) + 3 O*", "steps": [{"step": "O3(g) → 3 O*", "times": "23/3", "note": "No minimum was found for O3*, whose pieces stand for it.", "rev-vdW-DF2": [-12.58, 0.0, 5.1, 5.0, 5.0], "r²SCAN+rVV10": [-13.39, 0.0, 5.1, 5.0, 5.0], "optB88-vdW": [-12.69, 0.0, 5.1, 5.0, 5.0], "RPBE": [-11.01, 0.0, 5.1, 5.0, 5.0]}, {"step": "C2* + O* → CCO*", "times": "5", "rev-vdW-DF2": [1.1, 1.76, -5.7, -2.5, -0.2], "r²SCAN+rVV10": [1.18, 1.82, -6.4, -3.0, -0.7], "optB88-vdW": [1.12, 1.76, -5.7, -2.5, -0.2], "RPBE": [0.87, 1.62, -4.3, -1.2, 0.9], "bonds_at_the_saddle": "C–O 1.70 Å", "log10_prefactor": 13.0}, {"step": "CCO* → CO* + C*", "times": "5", "rev-vdW-DF2": [0.58, 0.72, 5.8, 7.1, 8.0], "r²SCAN+rVV10": [0.63, 0.75, 5.5, 6.9, 7.8], "optB88-vdW": [0.54, 0.69, 6.2, 7.4, 8.3], "RPBE": [0.52, 0.65, 6.6, 7.7, 8.6], "bonds_at_the_saddle": "C–C 2.15 Å", "log10_prefactor": 13.5}, {"step": "C* + O* → CO*", "times": "5", "rev-vdW-DF2": [0.9, 1.55, -2.9, -0.1, 1.9], "r²SCAN+rVV10": [0.99, 1.65, -4.0, -1.0, 1.2], "optB88-vdW": [0.9, 1.55, -3.0, -0.1, 1.9], "RPBE": [0.62, 1.44, -1.8, 0.8, 2.7], "bonds_at_the_saddle": "C–O 1.76 Å", "log10_prefactor": 13.5}, {"step": "CO* + O* → CO2*", "times": "10", "rev-vdW-DF2": [0.59, 1.16, 0.4, 2.6, 4.1], "r²SCAN+rVV10": [0.58, 1.12, 0.9, 2.9, 4.4], "optB88-vdW": [0.52, 1.18, 0.2, 2.4, 4.0], "RPBE": [0.25, 1.17, 0.3, 2.5, 4.0], "bonds_at_the_saddle": "O–C 1.57 Å", "log10_prefactor": 12.8}, {"step": "CO2* → CO2(g)", "times": "10", "rev-vdW-DF2": [2.0, 2.0, -4.9, -1.3, 1.3], "r²SCAN+rVV10": [2.23, 2.23, -7.4, -3.3, -0.4], "optB88-vdW": [2.03, 2.03, -5.2, -1.5, 1.1], "RPBE": [1.29, 1.29, 2.6, 5.0, 6.6], "log10_prefactor": 16.4}]}, {"dose": "H2", "sum": "5 H2(g) + 5 O* → 5 H2O(g)", "steps": [{"step": "H2(g) → H2*", "times": "5", "rev-vdW-DF2": [-0.22, 0.0, 5.8, 5.7, 5.7], "r²SCAN+rVV10": [-0.3, 0.0, 5.8, 5.7, 5.7], "optB88-vdW": [-0.19, 0.0, 5.8, 5.7, 5.6], "RPBE": [-0.03, 0.0, 4.2, 4.3, 4.4]}, {"step": "H2* → 2 H*", "times": "5", "rev-vdW-DF2": [-0.9, 0.1, 12.6, 12.6, 12.7], "r²SCAN+rVV10": [-1.05, 0.07, 12.9, 12.9, 12.9], "optB88-vdW": [-0.91, 0.12, 12.4, 12.5, 12.5], "RPBE": [-0.9, 0.1, 12.6, 12.6, 12.7], "bonds_at_the_saddle": "H–H 1.21 Å", "log10_prefactor": 13.5}, {"step": "H* + O* → OH*", "times": "10", "rev-vdW-DF2": [0.62, 1.49, -1.9, 0.8, 2.7], "r²SCAN+rVV10": [0.64, 1.62, -3.3, -0.3, 1.7], "optB88-vdW": [0.6, 1.54, -2.4, 0.4, 2.3], "RPBE": [0.4, 1.41, -1.1, 1.5, 3.3], "bonds_at_the_saddle": "O–H 1.35 Å", "log10_prefactor": 13.9}, {"step": "2 OH* → H2O* + O*", "times": "5", "rev-vdW-DF2": [0.44, 0.44, 8.8, 9.7, 10.4], "r²SCAN+rVV10": [0.56, 0.56, 7.6, 8.7, 9.5], "optB88-vdW": [0.51, 0.51, 8.1, 9.1, 9.9], "RPBE": [0.54, 0.54, 7.8, 8.9, 9.7], "bonds_at_the_saddle": "O–H 1.13 Å, H–O 1.32 Å", "log10_prefactor": 13.6}, {"step": "H2O* → H2O(g)", "times": "5", "rev-vdW-DF2": [0.77, 0.77, 7.4, 8.6, 9.5], "r²SCAN+rVV10": [0.89, 0.89, 6.1, 7.6, 8.6], "optB88-vdW": [0.77, 0.77, 7.4, 8.7, 9.5], "RPBE": [0.41, 0.41, 11.2, 11.8, 12.2], "log10_prefactor": 15.4}]}]}, "competing_reactions": {"fastest_steps_of_each_reactant_and_ligand": {"Mo(CH2CHCH2)Cp(CO)2*": [{"step": "Mo(CH2CHCH2)Cp(CO)2* → Mo(CH2CHCH2)Cp(CO)* + CO*", "values": "as above"}, {"step": "Mo(CH2CHCH2)Cp(CO)2* → Mo(cyclo[CCHCHCHCH])(CH2CHCH2)(CO)2* + H*", "rev-vdW-DF2": [0.0, 0.69, 6.6, 7.6, 8.3], "r²SCAN+rVV10": [-0.04, 0.74, 6.1, 7.2, 7.9], "optB88-vdW": [-0.01, 0.78, 5.7, 6.8, 7.6], "RPBE": [-0.02, 0.9, 4.4, 5.8, 6.7], "bonds_at_the_saddle": "C–H 1.53 Å", "log10_prefactor": 13.6}, {"step": "Mo(CH2CHCH2)Cp(CO)2* + O* → Mo(cyclo[CCHCHCHCH])(CH2CHCH2)(CO)2* + OH*", "rev-vdW-DF2": [0.62, 0.82, 4.9, 6.2, 7.0], "r²SCAN+rVV10": [0.6, 0.85, 4.6, 5.9, 6.8], "optB88-vdW": [0.59, 0.88, 4.3, 5.7, 6.6], "RPBE": [0.37, 0.87, 4.3, 5.7, 6.6], "bonds_at_the_saddle": "C–H 1.40 Å, H–O 1.25 Å", "log10_prefactor": 13.4}, {"step": "Mo(CH2CHCH2)Cp(CO)2* → Mo(CH2CHCH2)Cp(CO)2(g)", "rev-vdW-DF2": [4.98, 4.98, -34.2, -24.8, -18.2], "r²SCAN+rVV10": [5.6, 5.6, -40.8, -30.3, -22.9], "optB88-vdW": [4.72, 4.72, -31.5, -22.6, -16.3], "RPBE": [2.25, 2.25, -5.2, -0.8, 2.2], "log10_prefactor": 19.0}], "H2*": [{"step": "H2* → H2(g)", "values": "as above"}, {"step": "H2* → 2 H*", "values": "as above"}], "CH2CHCH2*": [{"step": "CH2CHCH2* → CH2CCH2* + H*", "values": "as above"}, {"step": "CH2CHCH2* + O* → CH2CCH2* + OH*", "rev-vdW-DF2": [0.53, 1.22, 1.3, 3.3, 4.7], "r²SCAN+rVV10": [0.52, 1.25, 0.9, 3.0, 4.5], "optB88-vdW": [0.54, 1.29, 0.5, 2.7, 4.2], "RPBE": [0.38, 1.22, 1.3, 3.3, 4.8], "bonds_at_the_saddle": "C–H 1.46 Å, H–O 1.25 Å", "log10_prefactor": 14.0}], "(Cp)*": [{"step": "(Cp)* → cyclo[CCHCHCHCH]* + H*", "rev-vdW-DF2": [-0.03, 0.94, 4.0, 5.5, 6.6], "r²SCAN+rVV10": [-0.14, 0.99, 3.5, 5.1, 6.2], "optB88-vdW": [0.03, 1.03, 3.1, 4.8, 5.9], "RPBE": [0.1, 1.05, 2.9, 4.6, 5.8], "bonds_at_the_saddle": "C–H 1.58 Å", "log10_prefactor": 13.8}, {"step": "(Cp)* + O* → cyclo[CCHCHCHCH]* + OH*", "rev-vdW-DF2": [0.58, 1.31, 0.0, 2.2, 3.8], "r²SCAN+rVV10": [0.5, 1.4, -0.9, 1.4, 3.1], "optB88-vdW": [0.63, 1.34, -0.4, 1.9, 3.5], "RPBE": [0.5, 1.12, 2.0, 3.9, 5.2], "bonds_at_the_saddle": "C–H 1.41 Å, H–O 1.23 Å", "log10_prefactor": 13.7}], "CO*": [{"step": "CO* → C* + O*", "rev-vdW-DF2": [-0.9, 0.64, 6.4, 7.5, 8.3], "r²SCAN+rVV10": [-0.99, 0.66, 6.3, 7.4, 8.2], "optB88-vdW": [-0.9, 0.64, 6.4, 7.5, 8.3], "RPBE": [-0.62, 0.81, 4.6, 6.0, 7.0], "bonds_at_the_saddle": "C–O 1.76 Å", "log10_prefactor": 13.2}, {"step": "CO* → CO(g)", "rev-vdW-DF2": [2.03, 2.03, -5.0, -1.3, 1.3], "r²SCAN+rVV10": [2.18, 2.18, -6.6, -2.6, 0.1], "optB88-vdW": [1.92, 1.92, -3.8, -0.3, 2.1], "RPBE": [1.42, 1.42, 1.5, 4.0, 5.8], "log10_prefactor": 16.6}]}, "the_precursor_alone": {"about": "One dose and purge of the precursor on the clean face at 400 °C, in rev-vdW-DF2's simulation.", "gases_given_off_less_taken_up_per_nm2": {"H2(g)": 6.5, "CO(g)": 2.2, "Mo(CH2CHCH2)Cp(CO)2(g)": -1.4, "CH3CHCH2(g)": 0.078, "CH2CCH2(g)": 0.071}, "left_on_each_nm2": {"C2*": 5.6, "Mo*": 0.97, "O*": 0.55}, "one_of_its_routes": "Mo(CH2CHCH2)Cp(CO)2(g) → Mo(s) + 2 CO(g) + 5 H2(g) + 4 C2*", "steps": [{"step": "Mo(CH2CHCH2)Cp(CO)2(g) → Mo(CH2CHCH2)Cp(CO)2*", "values": "as above"}, {"step": "Mo(CH2CHCH2)Cp(CO)2* → Mo(CH2CHCH2)Cp(CO)* + CO*", "values": "as above"}, {"step": "Mo(CH2CHCH2)Cp(CO)* → Mo(CH2CHCH2)(Cp)* + CO*", "values": "as above"}, {"step": "Mo(CH2CHCH2)(Cp)* → Mo(Cp)* + CH2CHCH2*", "values": "as above"}, {"step": "Mo(Cp)* → Mo(cyclo[CCHCHCHCH])* + H*", "values": "as above"}, {"step": "Mo(cyclo[CCHCHCHCH])* → Mo* + cyclo[CCHCHCHCH]*", "values": "as above"}, {"step": "cyclo[CCHCHCHCH]* → cyclo[CCCHCHCH]* + H*", "values": "as above"}, {"step": "cyclo[CCCHCHCH]* → CHCHCHCC*", "values": "as above"}, {"step": "CHCHCHCC* → CCHCHCC* + H*", "values": "as above"}, {"step": "CCHCHCC* → CHCC* + CHC*", "rev-vdW-DF2": [-0.33, 1.19, 2.0, 4.1, 5.5], "r²SCAN+rVV10": [-0.54, 1.13, 2.6, 4.6, 6.0], "optB88-vdW": [-0.25, 1.29, 0.9, 3.1, 4.7], "RPBE": [-0.26, 1.32, 0.6, 2.9, 4.5], "bonds_at_the_saddle": "C–C 1.85 Å", "log10_prefactor": 14.5}, {"step": "CH2CHCH2* → CH2CCH2* + H*", "values": "as above"}, {"step": "CH2CCH2* → CH2CCH* + H*", "values": "as above"}, {"step": "CH2CCH* → CH2CC* + H*", "values": "as above"}, {"step": "CH2CC* → CHCC* + H*", "values": "as above"}, {"step": "CHCC* → CCC* + H*", "times": "2", "values": "as above"}, {"step": "CCC* → C2* + C*", "times": "2", "values": "as above"}, {"step": "CHC* → C2* + H*", "values": "as above"}, {"step": "CO* → CO(g)", "times": "2", "values": "as above"}, {"step": "2 C* → C2*", "rev-vdW-DF2": [-0.78, 1.27, -0.8, 1.6, 3.3], "r²SCAN+rVV10": [-0.82, 1.28, -0.8, 1.6, 3.2], "optB88-vdW": [-0.76, 1.18, 0.2, 2.4, 4.0], "RPBE": [-0.76, 1.16, 0.5, 2.6, 4.2], "bonds_at_the_saddle": "C–C 3.21 Å", "log10_prefactor": 12.8}, {"step": "2 H* → H2*", "times": "5", "values": "as above"}, {"step": "H2* → H2(g)", "times": "5", "values": "as above"}, {"step": "Mo* → Mo(s)", "values": "as above"}]}, "by_thermodynamics": {"about": "Each reactant's most favourable overall reaction by itself or with the film, whatever its rate, among the calculated solids and this network's gases, by rev-vdW-DF2's free energy at 300 °C.", "Mo(CH2CHCH2)Cp(CO)2": {"reaction": "20 Mo(s) + Mo(CH2CHCH2)Cp(CO)2(g) → 10 Mo2C(s) + MoO2(s) + 5 H2(g)", "electronic energy, and free energy at 200, 300 and 400 °C with each gas at 1 bar, in eV": {"rev-vdW-DF2": [-9.21, -12.23, -12.58, -12.96], "r²SCAN+rVV10": [-8.45, -11.48, -11.83, -12.21], "optB88-vdW": [-8.87, -11.89, -12.24, -12.62], "RPBE": [-5.31, -8.34, -8.69, -9.06]}, "agreement": "The functionals agree on the sign at 300 °C, where they differ by up to 3.89 eV, or 34% of its mean size."}, "O3": {"reaction": "3/2 Mo(s) + O3(g) → 3/2 MoO2(s)", "electronic energy, and free energy at 200, 300 and 400 °C with each gas at 1 bar, in eV": {"rev-vdW-DF2": [-10.72, -9.65, -9.43, -9.23], "r²SCAN+rVV10": [-11.53, -10.45, -10.24, -10.03], "optB88-vdW": [-11.21, -10.13, -9.92, -9.71], "RPBE": [-9.26, -8.18, -7.97, -7.76]}, "agreement": "The functionals agree on the sign at 300 °C, where they differ by up to 2.27 eV, or 24% of its mean size."}, "H2": "none"}, "decomposition_in_the_gas": {"method": "Single points in Gaussian bases in our DFT code, on PBE0-D3(BJ) structures, for the single steps that a search with the learned potential OrbMol-v2 found likeliest. Saddles have transition-state theory's rates, and bonds that break without one a ceiling, from rejoining at every collision. The rates are for 10 Pa of the vapour in 100 Pa of N2, and are forward ones alone, so less is lost where the products rejoin. Surfaces, chains and routes of several steps aren't counted, and can be far faster. Against 5 measured rates of silanes' and aluminium alkyls' eliminations at high pressure, the rates were off by a mean factor of 18.1 in ωB97M-V, 19.8 in PBE0-D3(BJ) and 86.0 in r²SCAN-D4. As free-energy barriers, in ωB97M-V, 8 differences between them of over 0.2 eV (0.68 on average) were 29% off, and 100% had the right sign. So ωB97M-V missed our pass mark (tenfold, with differences under 50% off and 85% right in sign). No transition metal's rate was checked, nor the slowing at low pressure. These rates aren't in the simulation.", "Mo(CH2CHCH2)Cp(CO)2": {"fastest_at_400_°C": "Mo(CH2CHCH2)Cp(CO)2 → Mo(CH2CHCH2)Cp(CO) + CO", "log10 of a ceiling on the calculated channels' forward rate per second at 200, 300 and 400 °C": {"ωB97M-V": [-2.1, 1.5, 4.0], "PBE0-D3(BJ)": [-6.0, -1.7, 1.3], "r²SCAN-D4": [-6.8, -2.4, 0.7], "ωB97M(2)": [-4.1, -0.2, 2.6], "CCSD(T)": [-3.4, 0.4, 3.1]}}, "O3": {"fastest_at_400_°C": "O3 → O2 + O", "log10 of a ceiling on the calculated channels' forward rate per second at 200, 300 and 400 °C": {"ωB97M-V": [0.5, 1.8, 2.7], "PBE0-D3(BJ)": [0.5, 1.8, 2.7], "r²SCAN-D4": [-1.4, 0.2, 1.4], "ωB97M(2)": [0.3, 1.6, 2.5], "CCSD(T)": [-1.6, 0.1, 1.3]}}, "H2": {"fastest_at_400_°C": "H2 → 2 H", "log10 of a ceiling on the calculated channels' forward rate per second at 200, 300 and 400 °C": {"ωB97M-V": [-39.8, -31.6, -25.8], "PBE0-D3(BJ)": [-38.0, -30.1, -24.5], "r²SCAN-D4": [-39.4, -31.3, -25.6], "ωB97M(2)": [-39.8, -31.6, -25.8], "CCSD(T)": [-40.2, -31.9, -26.1]}}}}, "simulated_growth": {"about": "Simulated every 25 °C. Growth is the metal's atoms a nm² in the last cycle, and counts from 0.15. It's unlimited, as in chemical vapour deposition, if it's over 30 or if a dose of the precursor by itself still deposits over a quarter as much after 200 to 1,900 s of it, on the shared steps, which lack any traps or routes that this cycle's add. That deposit may then still be changing, by tenfold or more. What one reactant deposits otherwise is named at about that share, and etching is a net loss of the metal. Such rates assume an endless supply of gas. Self-limited growth needn't be saturated, since the cycle may clear the residues that stop a reactant by itself. A window is where growth is self-limited, the metal's share of the deposit is within 9 at.% of the film's, the precursor doesn't go on depositing with its residues, and no foreign solid is named. One is named only if it's favoured at the end of every dose (in unlimited growth, of the precursor's), among the elements and the incomplete set of compounds, nearly all binary, that were calculated. The face also has to hold over one atom a nm² of each of its foreign elements, even if only in whole ligands, so a solid may be favoured within a window too. Of several, the one that gains most for each of its atoms is named, though another may be more stable. Where the cycles swing, and no solid passes that test in all of them, one that passes it in over half of them is named. All four functionals put every checked deposition from a halide, a carbonyl or RuO4 too far uphill, by about half of its enthalpy's mean size, so a lack of growth, or etching, may be false even where they agree.", "doubt": "As the precursor lands, a ligand already lets go of much of its hold on the metal, so its binding includes that, and its first barriers aren't those of the whole molecule. Whether a search finds such a form is partly chance, and can make similar precursors' binding differ by over 2 eV. The precursor's carbon has no sink in the model's main runs, so any that stays shuts the face, and limits the growth by assumption. A lack of deposition by the precursor alone, or a window's upper end, is therefore no sign that it's stable. In the other limit, if its carbon can also become graphite with no barrier, which may be too easy, the precursor alone first goes on depositing at 150 °C in rev-vdW-DF2. Only bare C atoms and chains become graphite, so any other fragments can jam the face, and delay that by over 100 K. MoO3 leaves as fast as its vapour pressure in the model allows at 625 to 650 °C in rev-vdW-DF2; 300 to 375 °C in RPBE. That rate is an upper bound, and the pressure can be several powers of ten off, so any etching, onset or end of growth there is unsure. At 325 °C in RPBE the cycles don't settle, but swing, and their mean is given. Such swings need the model's uniform layer, and may not be real. Up to 400 °C the film is etched as MoO3 in only some functionals (350 to 400 °C in RPBE), so that may be their error. At 350 °C that gas's vapour pressure is about 1e-16 Pa in rev-vdW-DF2, 1e-20 Pa in r²SCAN+rVV10, 1e-17 Pa in optB88-vdW and 1e-5 Pa in RPBE. Near or below the simulated amounts of O*, DFT's layers rebuild the face or react, so their saturation is unsure, and a real face may go on reacting. Whether rev-vdW-DF2 has a window rests on which adsorbates are assumed to crowd each other.", "rev-vdW-DF2": {"outcomes": {"50 to 275 °C": "no growth of Mo, with solid MoO2 favoured", "300 to 650 °C": "self-limited growth"}, "°C": [100, 150, 200, 250, 300, 350, 400], "Mo in a cycle": [0, 0, 0, 0, 2.8, 1.9, 1.9], "Mo from the precursor alone, with no sink for its carbon": [0.0064, 0, 0, 0, 0, 0, 0], "Mo from the precursor alone, if its residues can form solids, and its carbon graphite, with no barrier": [0.0073, 1.1, 3.2, 32, 110, 85, 86], "C left in broken ligands by its first dose": [6.3, 13, 12, 10, 11, 11, 11], "at_275_°C_where_the_cycles_give_no_growth": {"left_on_each_nm2": {"O*": 11, "MoO3*": 3.7, "MoO(CH2CHCH2)*": 2.4, "MoO2*": 0.97}}}, "r²SCAN+rVV10": {"outcomes": {"50 to 300 °C": "no growth of Mo, with solid MoO2 favoured", "325 °C": "self-limited growth, with solid MoO2 favoured", "350 to 650 °C": "self-limited growth"}, "°C": [100, 150, 200, 250, 300, 350, 400], "Mo in a cycle": [0, 0, 0, 0, 0, 2.7, 1.7], "Mo from the precursor alone, with no sink for its carbon": [0.013, 0, 0, 0, 0, 0, 0], "Mo from the precursor alone, if its residues can form solids, and its carbon graphite, with no barrier": [0.01, 0.57, 5.6, 110, 1300, 8200, 28000], "C left in broken ligands by its first dose": [6.5, 11, 13, 12, 11, 11, 10], "at_300_°C_where_the_cycles_give_no_growth": {"left_on_each_nm2": {"O*": 11, "MoO(CH2CHCH2)*": 3.0, "MoO2*": 2.6, "MoO3*": 2.4}}}, "optB88-vdW": {"outcomes": {"50 to 250 °C": "no growth of Mo, with solid MoO2 favoured", "275 to 325 °C": "self-limited growth, with solid MoO2 favoured", "350 to 650 °C": "self-limited growth"}, "°C": [100, 150, 200, 250, 300, 350, 400], "Mo in a cycle": [0, 0, 0, 0, 3.5, 3.4, 2.6], "Mo from the precursor alone, with no sink for its carbon": [0.0066, 0, 0, 0, 0, 0, 0], "Mo from the precursor alone, if its residues can form solids, and its carbon graphite, with no barrier": [0.0067, 0.17, 1.1, 1.6, 0.47, 0.96, 11], "C left in broken ligands by its first dose": [7.1, 12, 12, 11, 10, 10, 10], "at_250_°C_where_the_cycles_give_no_growth": {"left_on_each_nm2": {"O*": 14, "MoO3*": 3.4, "MoO(CH2CHCH2)*": 1.8, "MoO(Cp)*": 1.1}}}, "RPBE": {"outcomes": {"50 to 275 °C": "no growth of Mo, with solid Mo4O11 favoured", "300 to 325 °C": "self-limited growth", "350 to 650 °C": "etching"}, "°C": [100, 150, 200, 250, 300, 350, 400], "Mo in a cycle": [0, 0, 0, 0, 2.4, -0.93, -1.6], "Mo from the precursor alone, with no sink for its carbon": [0, 0, 0, 0, 0, 0, 0], "Mo from the precursor alone, if its residues can form solids, and its carbon graphite, with no barrier": [0, 0, 0, 0, 0, 0.0068, 0.008], "where_the_layer_swings_from_cycle_to_cycle_so_that_the_last_ones'_mean_is_given": "325 °C", "C left in broken ligands by its first dose": [10, 9.3, 9.8, 9.0, 8.9, 9.6, 9.8], "at_275_°C_where_the_cycles_give_no_growth": {"left_on_each_nm2": {"O*": 12, "MoO3*": 3.8, "MoO(CH2CHCH2)*": 2.1, "Mo*": 0.95}}}, "rev-vdW-DF2, if every adsorbate crowds every other": {"50 °C": "no growth of Mo, with solid MoO2 favoured", "75 to 425 °C": "no growth of Mo, with solid C favoured", "450 °C": "no growth of Mo, with solid MoO2 favoured", "475 to 600 °C": "self-limited growth, with solid Mo2C favoured", "625 to 650 °C": "self-limited growth"}}, "one_simulated_cycle": {"about": "Cycle 4 of rev-vdW-DF2's simulation at 350 °C, on each nm². Only the largest amounts are given.", "doses": [{"dose": "Mo(CH2CHCH2)Cp(CO)2", "gases_given_off_less_taken_up": {"H2(g)": 6.8, "CO(g)": 4.4, "Mo(CH2CHCH2)Cp(CO)2(g)": -1.9, "CH3CHCH2(g)": 0.79, "CH2CCH2(g)": 0.092, "CO2(g)": 0.084}, "left_after_its_purge": {"C2*": 5.8, "MoO2*": 3.0, "O*": 1.4, "MoO3*": 1.1, "Mo*": 0.72}}, {"dose": "O3", "gases_given_off_less_taken_up": {"O2(g)": 23000000, "O3(g)": -15000000, "CO2(g)": 12}, "left_after_its_purge": {"O*": 12, "MoO3*": 3.2, "MoO2*": 0.96, "Mo*": 0.72}}, {"dose": "H2", "gases_given_off_less_taken_up": {"H2(g)": -12, "H2O(g)": 12}, "left_after_its_purge": {"MoO2*": 3.2, "O*": 1.4, "MoO3*": 1.2, "Mo*": 0.72}}]}, "simulated_window_up_to_400_°C": {"rev-vdW-DF2": "300 to 400 °C", "r²SCAN+rVV10": "350 to 400 °C", "optB88-vdW": "350 to 400 °C", "RPBE": "300 to 325 °C", "agreement": "All have one, but no temperature is in all of them.", "rev-vdW-DF2, if every adsorbate crowds every other": "none", "what the precursor's own deposition leaves of each window if its carbon can also become graphite with no barrier": {"rev-vdW-DF2": "none", "r²SCAN+rVV10": "none", "optB88-vdW": "none", "RPBE": "300 to 325 °C"}, "caveat": "Within rev-vdW-DF2's window, a long dose of the precursor by itself favours solid MoC. It might go on decomposing on that solid, which the model can't show, so a real window may end far lower.", "solids_within_a_cycle": "At 350 °C rev-vdW-DF2 favours solid C after Mo(CH2CHCH2)Cp(CO)2, by 0.54 eV an atom; and MoO2 after O3, by 1.56 eV an atom. The model keeps such atoms on top, for another dose to remove, so a real film may be less pure, or that solid.", "self-limited growth, without the window's other conditions": {"rev-vdW-DF2": "300 to 400 °C", "r²SCAN+rVV10": "325 to 400 °C", "optB88-vdW": "275 to 400 °C", "RPBE": "300 to 325 °C"}}}